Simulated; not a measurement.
{"series": "Crystals in Pnma with 8 Pd, 4 Y and 4 X in the primitive cell: Hall coefficients", "what_changes": "the element X, and at times its site or the structure's type", "about": "These values are gathered from the members' own records, and the series may have further members that aren't given here. A pair of members is compared in the methods that have both. The methods disagree on it if two put it in opposite orders, each by more than any stated margin, and it's otherwise too close to tell if one is within that margin. Signs are counted likewise. A percentage is null where the mean size is within the margin. Agreement between methods doesn't show that they're right.", "quantities": [{"quantity": "the mean weak-field Hall coefficient at 295 K, for equal mean free paths, in 1e-10 m³/C", "methods_and_checks": ["Plane-wave PAW DFT, on perfect crystals at zero pressure, some of which may really be disordered, or stable only at another pressure or temperature. The main method is r²SCAN. Every method takes the main one's 0 K lattice. The transport is semiclassical, and the scattering isn't calculated: all states are assumed to have equal paths. The mean is a third of the Hall tensor's trace, and is negative for electrons. Our Hall coefficients missed their lab check, which was fixed beforehand for equal paths. In 15 nonmagnetic compounds at room temperature, two of them silicides and none an aluminide, the main method's differed from the measured ones by a median 59%, with one sign wrong, and 5 of 14 elements' signs were wrong too. For equal times the compounds' differed by 57%, with no sign wrong. With the phonons' own scattering they differed by 39%, with no sign wrong, in the 14 that gave a value. Most of the measurements are of films or were read off figures, and three doubtful ones were left out. Other studies of three of our worst misses, which we looked for only afterwards, differ from those used by up to tenfold and lie nearer to ours, so these figures may overstate our errors up to twofold."], "members": [{"member": "YPd2Si (Pnma)", "note": "In r²SCAN its bands' parts of the mean Hall coefficient for equal paths nearly cancel, so unequal scattering could change even its sign. In r²SCAN its ρλ differs 2.4-fold between directions, so a polycrystal's Hall coefficient can lie far from this mean.", "r²SCAN": -2.73, "PBEsol": -3.03, "LAK": -1.79, "HSE06": -2.97, "r²SCAN with spin–orbit coupling": -3.2}, {"member": "YPd2Ga (Pnma)", "note": "In HSE06 the program warned of a possible lower state, with a gap or unpaired spins, though true metals can get that warning too. None was searched for.", "r²SCAN": 2.93, "PBEsol": 2.65, "LAK": 2.9, "HSE06": 2.63, "r²SCAN with spin–orbit coupling": 3.05}, {"member": "YPd2Ge (Pnma)", "note": "In r²SCAN its bands' parts of the mean Hall coefficient for equal paths nearly cancel, so unequal scattering could change even its sign. In r²SCAN its ρλ differs 2.1-fold between directions, so a polycrystal's Hall coefficient can lie far from this mean.", "r²SCAN": -3.37, "PBEsol": -3.54, "LAK": -2.42, "HSE06": -3.95, "r²SCAN with spin–orbit coupling": -3.51}], "agreement": {"margin": 0.05, "all methods": {"on_each_member's_sign": {"agree": 3, "disagree": 0}, "on_each_pair's_order": {"agree": 3, "disagree": 0}}, "PBEsol against r²SCAN": {"on_each_member's_sign": {"agree": 3, "disagree": 0}, "on_each_pair's_order": {"agree": 3, "disagree": 0}, "mean_difference": -0.25, "mean_absolute_difference_as_percent_of_the_mean_size": 8.3, "mean_absolute_difference_in_changes_between_members_as_percent_of_their_mean_size": 2.1}, "LAK against r²SCAN": {"on_each_member's_sign": {"agree": 3, "disagree": 0}, "on_each_pair's_order": {"agree": 3, "disagree": 0}, "mean_difference": 0.62, "mean_absolute_difference_as_percent_of_the_mean_size": 21.3, "mean_absolute_difference_in_changes_between_members_as_percent_of_their_mean_size": 15.6}, "HSE06 against r²SCAN": {"on_each_member's_sign": {"agree": 3, "disagree": 0}, "on_each_pair's_order": {"agree": 3, "disagree": 0}, "mean_difference": -0.373, "mean_absolute_difference_as_percent_of_the_mean_size": 12.4, "mean_absolute_difference_in_changes_between_members_as_percent_of_their_mean_size": 5.4}, "r²SCAN with spin–orbit coupling against r²SCAN": {"on_each_member's_sign": {"agree": 3, "disagree": 0}, "on_each_pair's_order": {"agree": 3, "disagree": 0}, "mean_difference": -0.163, "mean_absolute_difference_as_percent_of_the_mean_size": 8.1, "mean_absolute_difference_in_changes_between_members_as_percent_of_their_mean_size": 9.4}}}, {"quantity": "the mean weak-field Hall coefficient at 295 K, for equal relaxation times, in 1e-10 m³/C", "methods_and_checks": ["Plane-wave PAW DFT, on perfect crystals at zero pressure, some of which may really be disordered, or stable only at another pressure or temperature. The main method is r²SCAN. Every method takes the main one's 0 K lattice. The transport is semiclassical, and the scattering isn't calculated: all states are assumed to have equal times. The mean is a third of the Hall tensor's trace, and is negative for electrons. Our Hall coefficients missed their lab check, which was fixed beforehand for equal paths. In 15 nonmagnetic compounds at room temperature, two of them silicides and none an aluminide, the main method's differed from the measured ones by a median 59%, with one sign wrong, and 5 of 14 elements' signs were wrong too. For equal times the compounds' differed by 57%, with no sign wrong. With the phonons' own scattering they differed by 39%, with no sign wrong, in the 14 that gave a value. Most of the measurements are of films or were read off figures, and three doubtful ones were left out. Other studies of three of our worst misses, which we looked for only afterwards, differ from those used by up to tenfold and lie nearer to ours, so these figures may overstate our errors up to twofold."], "members": [{"member": "YPd2Si (Pnma)", "note": "In r²SCAN its bands' parts of the mean Hall coefficient for equal paths nearly cancel, so unequal scattering could change even its sign. In r²SCAN its ρλ differs 2.4-fold between directions, so a polycrystal's Hall coefficient can lie far from this mean.", "r²SCAN": -4.95, "PBEsol": -5.47, "LAK": -3.71, "HSE06": -5.46, "r²SCAN with spin–orbit coupling": -5.26}, {"member": "YPd2Ga (Pnma)", "note": "In HSE06 the program warned of a possible lower state, with a gap or unpaired spins, though true metals can get that warning too. None was searched for.", "r²SCAN": 1.96, "PBEsol": 2.01, "LAK": 2.0, "HSE06": 1.82, "r²SCAN with spin–orbit coupling": 2.02}, {"member": "YPd2Ge (Pnma)", "note": "In r²SCAN its bands' parts of the mean Hall coefficient for equal paths nearly cancel, so unequal scattering could change even its sign. In r²SCAN its ρλ differs 2.1-fold between directions, so a polycrystal's Hall coefficient can lie far from this mean.", "r²SCAN": -6.29, "PBEsol": -6.92, "LAK": -5.18, "HSE06": -7.13, "r²SCAN with spin–orbit coupling": -6.29}], "agreement": {"margin": 0.05, "all methods": {"on_each_member's_sign": {"agree": 3, "disagree": 0}, "on_each_pair's_order": {"agree": 3, "disagree": 0}}, "PBEsol against r²SCAN": {"on_each_member's_sign": {"agree": 3, "disagree": 0}, "on_each_pair's_order": {"agree": 3, "disagree": 0}, "mean_difference": -0.367, "mean_absolute_difference_as_percent_of_the_mean_size": 9.1, "mean_absolute_difference_in_changes_between_members_as_percent_of_their_mean_size": 8.2}, "LAK against r²SCAN": {"on_each_member's_sign": {"agree": 3, "disagree": 0}, "on_each_pair's_order": {"agree": 3, "disagree": 0}, "mean_difference": 0.797, "mean_absolute_difference_as_percent_of_the_mean_size": 18.1, "mean_absolute_difference_in_changes_between_members_as_percent_of_their_mean_size": 14.5}, "HSE06 against r²SCAN": {"on_each_member's_sign": {"agree": 3, "disagree": 0}, "on_each_pair's_order": {"agree": 3, "disagree": 0}, "mean_difference": -0.497, "mean_absolute_difference_as_percent_of_the_mean_size": 11.3, "mean_absolute_difference_in_changes_between_members_as_percent_of_their_mean_size": 8.5}, "r²SCAN with spin–orbit coupling against r²SCAN": {"on_each_member's_sign": {"agree": 3, "disagree": 0}, "on_each_pair's_order": {"agree": 3, "disagree": 0}, "mean_difference": -0.0833, "mean_absolute_difference_as_percent_of_the_mean_size": 2.8, "mean_absolute_difference_in_changes_between_members_as_percent_of_their_mean_size": 4.5}}}, {"quantity": "the transverse magnetoresistance at 295 K, in 10 T and for a path of 10 nm, in %", "methods_and_checks": ["Plane-wave PAW DFT, on perfect crystals at zero pressure, some of which may really be disordered, or stable only at another pressure or temperature. The main method is r²SCAN. Every method takes the main one's 0 K lattice. The transport is semiclassical, and the scattering isn't calculated: all states are assumed to have equal paths. It's a mean over three axes at right angles, and has no lab check."], "members": [{"member": "YPd2Si (Pnma)", "r²SCAN": 2.4, "PBEsol": 2.4, "LAK": 2.4, "HSE06": 2.4, "r²SCAN with spin–orbit coupling": 3.5}, {"member": "YPd2Ga (Pnma)", "note": "In HSE06 the program warned of a possible lower state, with a gap or unpaired spins, though true metals can get that warning too. None was searched for.", "r²SCAN": 2.9, "PBEsol": 2.9, "LAK": 2.7, "HSE06": 2.6, "r²SCAN with spin–orbit coupling": 4.2}, {"member": "YPd2Ge (Pnma)", "r²SCAN": 2.3, "PBEsol": 2.3, "LAK": 2.3, "HSE06": 2.4, "r²SCAN with spin–orbit coupling": 3.7}], "agreement": {"margin": 0.01, "all methods": {"on_each_member's_sign": {"agree": 3, "disagree": 0}, "on_each_pair's_order": {"agree": 2, "disagree": 1}}, "PBEsol against r²SCAN": {"on_each_member's_sign": {"agree": 3, "disagree": 0}, "on_each_pair's_order": {"agree": 3, "disagree": 0}, "mean_difference": 0.0, "mean_absolute_difference_as_percent_of_the_mean_size": 0.0, "mean_absolute_difference_in_changes_between_members_as_percent_of_their_mean_size": 0.0}, "LAK against r²SCAN": {"on_each_member's_sign": {"agree": 3, "disagree": 0}, "on_each_pair's_order": {"agree": 3, "disagree": 0}, "mean_difference": -0.0667, "mean_absolute_difference_as_percent_of_the_mean_size": 2.6, "mean_absolute_difference_in_changes_between_members_as_percent_of_their_mean_size": 33.3}, "HSE06 against r²SCAN": {"on_each_member's_sign": {"agree": 3, "disagree": 0}, "on_each_pair's_order": {"agree": 2, "disagree": 0, "too_close_to_tell": 1}, "mean_difference": -0.0667, "mean_absolute_difference_as_percent_of_the_mean_size": 5.3, "mean_absolute_difference_in_changes_between_members_as_percent_of_their_mean_size": 66.7}, "r²SCAN with spin–orbit coupling against r²SCAN": {"on_each_member's_sign": {"agree": 3, "disagree": 0}, "on_each_pair's_order": {"agree": 2, "disagree": 1}, "mean_difference": 1.27, "mean_absolute_difference_as_percent_of_the_mean_size": 50.0, "mean_absolute_difference_in_changes_between_members_as_percent_of_their_mean_size": 50.0}}}]}